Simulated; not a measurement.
{"formula": "GeV4Te4S4", "space_group": "F-43m", "property": "phonon spectrum", "method": {"name": "harmonic phonons by finite displacements in r²SCAN", "program": "The DFT code for the forces and phonopy 4.13 for the interpolation, with our own scripts for the force constants and sums", "known_error": "In our tests of r²SCAN on magnetic insulators, mostly with a U, the highest optical frequency at Γ, without any longitudinal shift, was typically 1% from the measured one and at worst 35% (17 crystals), and the entropy, which lacks the spins' part, up to 22% too low (4)."}, "notes": ["The force constants are from frozen waves at 4 distinct wavevectors, on a superlattice that is at least 15 Å across.", "Its magnetic state has less symmetry than its space group, as has any distortion that comes with it, which can split modes, and where it makes two kinds of one named point, the softer is listed.", "The sums over the modes are given whether or not the crystal survives to each temperature, and leave out anharmonicity, thermal expansion and the spins' part.", "An instability between the calculated wavevectors could be missed, as could a weak one to a uniform strain.", "The Debye temperature is that of a Debye spectrum with the same mean frequency, and can lie far from the usual one, which rests on the sound waves.", "The dispersion's lines are in the reciprocal axes of the conventional cell, and run from Γ up to the wave that doubles the primitive cell. A point with * is interpolated, which is least sure for the lowest branches, and can make a real mode imaginary. The moments make some equivalent directions unlike. Each line is only one of those, and its indices don't say which. Without the LO–TO splitting, its longitudinal modes may be too low at ζ = 0, and any interpolated point is less sure.", "The values leave out spin–orbit coupling.", "The remaining notes are on the crystal's structure and ground state.", "r²SCAN can choose the wrong magnetic order, or give one to a crystal that really has none."], "caution": "Some of these results are doubtful; see the notes after them.", "structure": {"cell": {"a": 10.773}, "sites": [["Ge", "4a", 0, 0, 0], ["V", "16e", 0.402, 0.402, 0.402], ["Te", "16e", 0.1372, 0.1372, 0.1372], ["S", "16e", 0.6158, 0.6158, 0.6158]], "relaxed_in": "r²SCAN", "starting_structure": "a calculated one, made by putting other elements into a structure from the Materials Project or the Crystallography Open Database and relaxing it with the learned potential PET-OMat"}, "values": {"has_imaginary_modes": false, "highest_frequency_cm-1": 408, "optical_frequencies_at_gamma_cm-1": [85, 85, 87, 87, 87, 93, 110, 113, 121, 123, 123, 130, 130, 134, 170, 170, 174, 176, 186, 198, 198, 238, 239, 239, 244, 252, 295, 295, 297, 300, 308, 317, 369, 403, 403, 408], "frequencies_at_zone_boundary_cm-1": {"L": [44, 46, 70, 71, 80, 90, 93, 97, 104, 108, 110, 113, 122, 123, 128, 132, 135, 157, 176, 178, 181, 183, 192, 195, 236, 236, 241, 245, 249, 294, 295, 297, 299, 308, 321, 368, 398, 401, 407], "X": [61, 61, 66, 66, 85, 85, 93, 95, 97, 105, 108, 116, 116, 121, 126, 141, 141, 155, 176, 180, 180, 189, 190, 190, 234, 234, 241, 246, 251, 294, 294, 297, 299, 308, 325, 368, 399, 399, 405]}, "dispersion_cm-1": {"(ζ, 0, 0)": {"ζ = 0": [0, 0, 0, 85, 85, 87, 87, 87, 93, 110, 113, 121, 123, 123, 130, 130, 134, 170, 170, 174, 176, 186, 198, 198, 238, 239, 239, 244, 252, 295, 295, 297, 300, 308, 317, 369, 403, 403, 408], "ζ = 1/2*": [38, 40, 56, 79, 81, 90, 90, 90, 97, 106, 111, 122, 124, 125, 126, 133, 136, 161, 171, 177, 178, 185, 194, 197, 235, 239, 240, 244, 248, 295, 295, 297, 300, 308, 319, 368, 401, 402, 406], "ζ = 1": [62, 62, 66, 70, 91, 93, 94, 97, 97, 102, 108, 118, 119, 123, 128, 138, 139, 152, 172, 172, 178, 190, 191, 193, 234, 237, 242, 243, 245, 295, 296, 297, 299, 309, 320, 367, 400, 401, 403]}, "(ζ, ζ, 0)": {"ζ = 0": [0, 0, 0, 85, 85, 87, 87, 87, 93, 110, 113, 121, 123, 123, 130, 130, 134, 170, 170, 174, 176, 186, 198, 198, 238, 239, 239, 244, 252, 295, 295, 297, 300, 308, 317, 369, 403, 403, 408], "ζ = 1/2*": [42, 54, 72, 73, 82, 85, 89, 91, 105, 110, 110, 119, 119, 124, 126, 133, 136, 156, 175, 177, 181, 184, 192, 196, 236, 236, 242, 244, 248, 294, 295, 298, 299, 308, 321, 368, 398, 403, 406], "ζ = 1": [61, 61, 66, 66, 85, 85, 93, 95, 97, 105, 108, 116, 116, 121, 126, 141, 141, 155, 176, 180, 180, 189, 190, 190, 234, 234, 241, 246, 251, 294, 294, 297, 299, 308, 325, 368, 399, 399, 405]}, "(ζ, ζ, ζ)": {"ζ = 0": [0, 0, 0, 85, 85, 87, 87, 87, 93, 110, 113, 121, 123, 123, 130, 130, 134, 170, 170, 174, 176, 186, 198, 198, 238, 239, 239, 244, 252, 295, 295, 297, 300, 308, 317, 369, 403, 403, 408], "ζ = 1/4*": [27, 29, 54, 80, 81, 83, 89, 92, 99, 109, 111, 122, 123, 125, 125, 131, 134, 164, 173, 178, 179, 183, 196, 197, 237, 237, 240, 244, 250, 295, 295, 297, 300, 308, 319, 368, 401, 402, 407], "ζ = 1/2": [44, 46, 70, 71, 80, 90, 93, 97, 104, 108, 110, 113, 122, 123, 128, 132, 135, 157, 176, 178, 181, 183, 192, 195, 236, 236, 241, 245, 249, 294, 295, 297, 299, 308, 321, 368, 398, 401, 407]}}, "density_of_states": {"bin_width_cm-1": 25, "percent_of_modes": [0, 3, 6, 12, 15, 8, 5, 13, 0, 12, 0, 10, 5, 0, 3, 2, 5]}, "mean_frequency_cm-1": 193, "mean_frequency_by_element_cm-1": {"Ge": 190, "V": 214, "Te": 113, "S": 252}, "debye_temperature_of_the_mean_frequency_K": 370, "widest_gap_cm-1": 42, "branch_groups": [{"branches": 17, "range_cm-1": [0, 141], "kinetic_energy_percent": {"Te": 57, "V": 22, "S": 15}}, {"branches": 7, "range_cm-1": [151, 198], "kinetic_energy_percent": {"V": 44, "S": 36, "Te": 19}}, {"branches": 5, "range_cm-1": [234, 252], "kinetic_energy_percent": {"Ge": 40, "V": 24, "Te": 20, "S": 16}}, {"branches": 4, "range_cm-1": [294, 300], "kinetic_energy_percent": {"S": 56, "V": 44}}, {"branches": 1, "range_cm-1": [308, 309], "kinetic_energy_percent": {"S": 57, "V": 43}}, {"branches": 1, "range_cm-1": [317, 325], "kinetic_energy_percent": {"S": 62, "V": 37}}, {"branches": 1, "range_cm-1": [367, 369], "kinetic_energy_percent": {"S": 80, "V": 20}}, {"branches": 3, "range_cm-1": [398, 408], "kinetic_energy_percent": {"S": 62, "V": 38}}], "zero_point_energy_meV_per_atom": 35.9, "vibrational_free_energy_meV_per_atom": {"50 K": 35, "100 K": 32, "200 K": 14, "298 K": -14, "600 K": -143, "1000 K": -371}, "vibrational_entropy_J_per_K_mol_atoms": {"50 K": 3.4, "100 K": 10.7, "200 K": 23.0, "298 K": 31.8, "600 K": 48.4, "1000 K": 61.0}, "isochoric_heat_capacity_J_per_K_mol_atoms": {"50 K": 6.8, "100 K": 14.3, "200 K": 20.8, "298 K": 22.9, "600 K": 24.4, "1000 K": 24.7}, "isochoric_specific_heat_at_298_K_J_per_g_K": 0.325, "mean_on_site_force_constant_N_per_m": {"Ge": 176, "V": 167, "Te": 116, "S": 140}, "rms_displacement_along_one_axis_at_298_K_Å": {"Ge": 0.087, "V": 0.094, "Te": 0.092, "S": 0.1}, "rms_displacement_along_one_axis_at_0_K_Å": {"Ge": 0.04, "V": 0.045, "Te": 0.038, "S": 0.052}}, "ground_state": {"method": "r²SCAN", "program": "dft", "energy_above_hull_meV_per_atom": 68, "magnetic_order": "antiferromagnetic"}, "notes_on_the_results": {"notes": ["With so small a gap the electrons are smeared by 0.15 eV, as a metal's are, which can put some of them across it.", "The band gap in r²SCAN is too small for Born charges, so the LO–TO splitting is left out near Γ, and the top of each band of modes may be too low. So may the highest frequency, and any gap between the bands may be too wide or not be real.", "The zone's boundary is listed only where a wave doubles the cell. The softest mode there has 59% of its kinetic energy on Te, 22% on V and 13% on S, and moves the atoms mostly across the wavevector. S moves furthest.", "The forces are those of its calculated antiferromagnetic order at 0 K.", "The remaining notes are on the crystal's structure and ground state.", "In its magnetic order, a distortion strains the crystal by up to 1.1% and shifts atoms by up to 0.02 Å, which is averaged out in the structure that is given.", "The ground state's band edges weren't searched for again with spin–orbit coupling, so its gap with that may be too wide.", "Calculated moments can open a gap as narrow as this crystal's in one that is really a metal, as r²SCAN's do in TaSe₂, though a real gap may also be wider."]}, "run_times": {"this_property": ["r²SCAN single point, 56 runs (spin-polarised): from 27 s (26 atoms, 64 k-points) to 2.2 min (52 atoms, 32 k-points) on 16 vCPUs (AMD EPYC), summing to 83 min.", "phonopy, phonon spectrum and thermal properties from given force constants (13 atoms): 2 s on 4 vCPUs (AMD EPYC).", "phonopy, phonon density of states from given force constants (13 atoms): 2 s on 4 vCPUs (AMD EPYC).", "phonopy, phonon dispersion from given force constants (13 atoms): 1 s on 4 vCPUs (AMD EPYC).", "Together these used 22 vCPU-hours."]}}